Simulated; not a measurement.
{"formula": "La3CoGa2", "space_group": "C2/c", "property": "magnetic ground state among collinear orders", "method": {"name": "r²SCAN", "program": "dft", "known_error": "On metals of V to Ni other than oxides and halides in our tests, it told rightly whether a magnet has a net moment or is an antiferromagnet in 82 of 96, made strong magnets' net moments 14% too large on average, and gave moments to 13 of 22 that have no magnetic order. Its competing phases and elements may have used any of our builds. Put on one zero, their energies agreed within 0.13 meV per atom in nine of ten, but about one magnetic run in fifty ended in another state."}, "notes": ["r²SCAN puts the magnetic metals Cr, Fe and Co too low in energy beside many of their compounds, so one that has been made can seem unstable, most of all where that element is among its competing phases."], "caution": "Some of these results are doubtful; see the notes after them.", "structure": {"cell": {"a": 10.157, "b": 9.672, "c": 6.507, "beta": 104.55}, "sites": [["La", "4e", 0, 0.065, 0.25], ["La", "8f", 0.1538, 0.3785, 1.0641], ["Co", "4e", 0, 0.8324, 0.25], ["Ga", "8f", 0.1552, 0.2941, 0.579]], "relaxed_in": "r²SCAN", "starting_structure": "a calculated one from the Alexandria database"}, "values": {"magnetic_order": "none", "kind_of_order_is_decided_in_this_method": true, "net_moment_μB_per_formula_unit": 0.0}, "ground_state": {"method": "r²SCAN", "program": "dft", "energy_above_hull_meV_per_atom": 53}, "notes_on_the_results": {"notes": ["The crystal's relaxation moved far from the starting structure.", "No lower state came from starting with parallel or opposed spins."]}}